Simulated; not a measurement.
{"formula": "ZrGe2O6", "space_group": "P-31m", "property": "band gap under pressure", "method": {"name": "r²SCAN, from cells of slightly less and more volume with the shape and atoms relaxed, at 0 K", "program": "dft", "known_error": "In our tests of r²SCAN on nine mostly stiff crystals without moments, the gap's dE/d ln V was on average 1.0 eV from the measured one and its dE/dP 7 meV per GPa, though a soft crystal's error per GPa can be many times that."}, "notes": ["The remaining notes are on the crystal's structure and ground state.", "The gap in r²SCAN is typically 20 to 30% too narrow, by our tests."], "structure": {"cell": {"a": 4.871, "c": 4.579}, "sites": [["Zr", "1a", 0, 0, 0], ["Ge", "2d", "1/3", "2/3", 0.5], ["O", "6k", 0.3528, 0, 0.2736]], "relaxed_in": "r²SCAN", "starting_structure": "a calculated one, made by putting other elements into a structure from the Materials Project or the Crystallography Open Database and relaxing it with the learned potential PET-OMat"}, "values": {"gap_slope_with_pressure_meV_per_GPa": 22.6, "gap_slope_with_log_volume_eV": -5.3, "least_direct_gap_slope_with_log_volume_eV": -6.01, "hydrostatic_bulk_modulus_GPa": 234}, "ground_state": {"method": "r²SCAN", "program": "dft", "energy_above_hull_meV_per_atom": 35, "band_gap_eV": 4.15, "magnetic_order": "none"}, "notes_on_the_results": {"notes": ["With 2% less and more volume (steps of 0.02 in ln V), and the shape and atoms relaxed, the pressure changes by +4.88 and −4.48 GPa, which is a bulk modulus of 234 GPa. Each 1% of volume changes a by 0.28% and c by 0.44%.", "The r²SCAN gap changes by +105 meV when squeezed and by −107 meV when stretched, so dE/d ln V is −5.30 eV and dE/dP is 22.6 meV per GPa.", "The least direct gap changes by +120 meV when squeezed and by −121 meV when stretched, so its dE/d ln V is −6.01 eV and its dE/dP is 25.7 meV per GPa."]}, "run_times": {"this_property": ["r²SCAN relaxation in a fixed cell, 5 runs (9 atoms, 8×8×8 k-mesh): from 5 s (1 step) to 9 s (4 steps) on 16 vCPUs (AMD EPYC), summing to 33 s.", "r²SCAN single point with band energies, 3 runs (9 atoms, 5×5×5 k-mesh, bands at 52 k-points): 6 to 7 s each on 4 vCPUs (AMD EPYC), summing to 20 s.", "Together these used 10 vCPU-minutes."]}}